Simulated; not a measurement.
{"formula": "CuInTeS", "space_group": "Cc", "property": "large polarons", "method": {"name": "r²SCAN+rVV10, by Fröhlich's model and Feynman's solution of it, from the band masses, the Born charges and the vibrations at Γ, with the response to a field in r²SCAN", "program": "dft", "known_error": "In our tests on six simple semiconductors and halides, the electrons' coupling lay within 20% of the value that follows from measurements in five (listed by Devreese, arXiv:cond-mat/0004497) and was half of it in CuCl (whose measured phonon we took from memory), and holes, edges of d or f bands and compounds of Pb, Bi or Po weren't tested."}, "notes": ["Spin–orbit coupling is left out. Where an edge is made of the levels of In or Te, other than s levels, it can change that carrier's mass severalfold, and the other values change with the mass.", "Masses are in electron masses, at the polar phonons' energy from each band edge, and α is the Fröhlich coupling. The model leaves out short-range forces, which can trap a carrier whatever its α.", "The remaining notes are on the crystal's structure and ground state.", "r²SCAN+rVV10 puts Cu's and Ag's filled d levels too high, so such a compound's gap is typically 0.6 to 1.1 eV too narrow, and can close."], "caution": "Some of these results are doubtful; see the notes after them.", "values": {"electron_frohlich_coupling": 0.134, "electron_polaron_binding_meV": 3.6, "electron_polaron_mass_m_e": 0.084, "hole_frohlich_coupling": 0.468, "hole_polaron_binding_meV": 13, "hole_polaron_mass_m_e": 0.92, "mean_longitudinal_polar_phonon_meV": 27}, "structure": {"cell": {"a": 8.259, "b": 8.261, "c": 7.165, "beta": 125.06}, "sites": [["Cu", "4a", 0, 0.0969, 0], ["In", "4a", 0.0433, 0.3608, 0.5004], ["Te", "4a", 0.379, 0.1437, 0.2488], ["S", "4a", 0.4136, 0.3882, 0.7514]], "relaxed_in": "r²SCAN+rVV10", "starting_structure": "a calculated one from the Open Quantum Materials Database"}, "ground_state": {"method": "r²SCAN+rVV10", "program": "dft", "energy_above_hull_meV_per_atom": 23, "magnetic_order": "none"}, "notes_on_the_results": {"notes": ["ε∞ is 10.55 and ε₀ is 13.5, and 1/ε∞ − 1/ε₀, as a mean over directions, is 0.0208. The longitudinal polar modes that screen most lie between 19 and 39 meV.", "Electrons, at Γ: the conductivity mass is 0.082, and α uses ⟨√m⟩² = 0.078. Summed over the polar modes, α is 0.13, and with a mean phonon of 27 meV the length √(ħ/2mω) is 42.5 Å. The polaron is bound by 3.6 meV, and its mass is 0.084.", "Holes, at Γ: the conductivity mass is 0.85, and α uses ⟨√m⟩² = 0.99, over 2 bands. Summed over the polar modes, α is 0.47, and with a mean phonon of 27 meV the length √(ħ/2mω) is 11.9 Å. The polaron is bound by 12.8 meV, and its mass is 0.92. By direction and band, the masses run from about 0.23 to 3.0 or more, so one mass stands for them only roughly.", "Each band within 0.12 eV of an edge is calculated out to 0.4 Å⁻¹ from it, and interpolated smoothly between the calculated directions. The conductivity mass is from the carriers' mean squared speed in those bands, by Boltzmann's weights. Their kT is set to two fifths of the phonons' energy, so that a parabolic band's current would be carried at that energy.", "For the coupling and the range of masses, a band is taken as a parabola in each direction, which understates α and the polaron's mass where it flattens further out. Where it doesn't reach the phonons' energy, the parabola is fitted where it comes nearest to that, and is rough. In the coupling, a split-off band counts by its Boltzmann factor at 300 K, or is left out if it's over 0.04 eV away and flat in some direction. A polaron's mass is the conductivity mass times the factor that Feynman's whole solution gives for the ellipsoid that best fits its band.", "With so narrow a calculated gap, ε∞ and a light band's mass can be far off, and the polarons' values with them."]}, "run_times": {"this_property": ["r²SCAN+rVV10 finite-difference Γ-point phonons with their ground state (8 atoms, 200 k-points): 2.7 min on 16 vCPUs (AMD EPYC).", "r²SCAN DFPT permittivity and Born charges with their ground state (8 atoms, 200 k-points, further k-points of its own for the field's response): 1.7 min on 16 vCPUs (AMD EPYC).", "r²SCAN+rVV10 single point with band energies (8 atoms, 128 k-points, bands at 105 k-points): 13 s on 16 vCPUs (AMD EPYC).", "Together these used 73 vCPU-minutes."]}}